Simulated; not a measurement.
{"formula": "TiRhP", "space_group": "Pnma", "property": "electric field gradients and quadrupole couplings", "method": {"name": "r²SCAN", "program": "dft", "known_error": "In our tests on 74 crystals, 83 quadrupole couplings of various elements lay typically 10% from the measured ones, and within 25% four times in five, though small ones can be far off."}, "notes": ["The gradients are for atoms at rest. Vzz is the tensor's principal value of largest size. A coupling is the size of eQVzz/h, for the isotope's tabulated quadrupole moment Q (Stone, IAEA, INDC(NDS)-0833, 2021)."], "caution": "Some of these results are doubtful; see the notes after them.", "structure": {"cell": {"a": 6.232, "b": 3.674, "c": 7.164}, "sites": [["Ti", "4c", 0.0287, 0.25, 0.1756], ["Rh", "4c", 0.1455, 0.25, 0.5645], ["P", "4c", 0.255, 0.25, 0.8762]], "relaxed_in": "r²SCAN", "starting_structure": "a calculated one, made by putting other elements into a structure from the Materials Project or the Crystallography Open Database and relaxing it with the learned potential PET-OMat"}, "values": {"sites": {"Ti": {"Vzz_1e21_V_per_m2": -2.04, "asymmetry": 0.17, "Vzz_axis": "along c", "isotope": "49Ti", "quadrupole_coupling_size_MHz": 12.2, "highest_NQR_line_MHz": 2.6}, "Rh": {"Vzz_1e21_V_per_m2": -0.79, "asymmetry": 0.6}, "P": {"Vzz_1e21_V_per_m2": 1.1, "asymmetry": 0.68}}}, "ground_state": {"method": "r²SCAN", "program": "dft", "energy_above_hull_meV_per_atom": 0, "magnetic_order": "none"}, "notes_on_the_results": {"notes": ["At Rh and P, a coarser mesh of k-points may change the gradient by up to a quarter, or by 0.04 × 10²¹ V/m² where it is small.", "The remaining notes are on the crystal's structure and ground state.", "The ground state's bands, in r²SCAN, touch or overlap only slightly, and that functional can close a real gap."]}, "run_times": {"this_property": ["r²SCAN single point with electric field gradients (12 atoms, 1,176 k-points): 13 s on 16 vCPUs (AMD EPYC).", "r²SCAN single point with electric field gradients (12 atoms, 540 k-points): 19 s on 4 vCPUs (AMD EPYC).", "Together these used 4.7 vCPU-minutes."]}}